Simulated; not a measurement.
{"formula": "Sr3EuN2Cl2", "space_group": "Cm", "property": "band gap", "method": {"name": "HSE06, without phonons or spin–orbit coupling", "program": "our DFT code", "known_error": "In our tests on three rock-salt chalcogenides of divalent europium, HSE06's gap was 1 to 1.5 eV narrower than the measured one, and we have no test on its other compounds."}, "notes": ["The least direct gap is taken within one spin.", "With divalent europium this gap depends on the code: VASP's is usually about 0.3 eV narrower than our DFT code's.", "HSE06 with spin–orbit coupling isn't set up here for magnets.", "Coordinates of k are in the reciprocal axes of the conventional cell.", "The remaining notes are on the crystal's structure and ground state.", "r²SCAN can make the volume of a compound of divalent Eu 5% too small.", "r²SCAN puts europium's filled 4f states too high, so the real gap may be much wider than r²SCAN's.", "r²SCAN can choose the wrong magnetic order, or give one to a crystal that really has none."], "caution": "The crystal's structure or ground state is in some doubt; see the notes after the results.", "structure": {"cell": {"a": 14.213, "b": 3.854, "c": 6.671, "beta": 98.93}, "sites": [["Sr", "2a", 0, 0, 0], ["Sr", "2a", 0.1963, 0, 0.7345], ["Sr", "2a", 0.5031, 0, 0.5024], ["Eu", "2a", 0.6897, 0, 0.2272], ["N", "2a", 0.1004, 0, 0.362], ["N", "2a", 0.5994, 0, 0.8732], ["Cl", "2a", 0.3477, 0, 0.1203], ["Cl", "2a", 0.8494, 0, 0.6143]], "relaxed_in": "r²SCAN", "starting_structure": "a calculated one, made by putting other elements into a structure from the Materials Project or the Crystallography Open Database and relaxing it with the learned potential PET-OMat"}, "values": {"band_gap_eV": 1.42, "gap_type": "indirect, but nearly direct", "valence_top_at": "zone-boundary point k = (0.5, 0.5, 0)", "conduction_bottom_at": "zone-boundary point k = (1, 0, 0)", "least_direct_gap_eV": 1.44, "least_direct_gap_at": "zone-boundary point k = (1, 0, 0)", "band_gap_with_spin_orbit_eV": null}, "ground_state": {"method": "r²SCAN", "program": "our DFT code", "energy_above_hull_meV_per_atom": 9, "band_gap_eV": 0.07, "magnetic_order": "ferromagnetic", "kind_of_order_is_decided_in_this_method": false}, "notes_on_the_results": {"notes": ["Both edges belong to the majority spin.", "The remaining notes are on the crystal's structure and ground state.", "The magnetic order is undecided, since the lowest states are too close to rank with confidence."]}, "run_times": {"this_property": ["Our DFT code, HSE06 single point with band energies (8 atoms, 36 k-points, bands at 6 k-points, spin-polarised): 24 s on 16 vCPUs (Intel Xeon)."]}}